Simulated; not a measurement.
{"formula": "LuCoC2", "space_group": "Amm2", "property": "sound speeds, the Debye temperature, and rough estimates of the thermal conductivity", "method": {"name": "Christoffel's equation for sound, starting from the crystal as relaxed in r²SCAN+rVV10", "program": "dft", "run_in": "r²SCAN+rVV10", "by_quantity": ["Debye temperature, longitudinal speed of sound, transverse speed of sound: r²SCAN+rVV10, from the elastic constants"], "in_general": "The elastic constants, from strained cells in the ground state's own method, give the speeds and the Debye temperature. Cahill's model gives the conductivity of a glass, and Slack's formula a rough one for the crystal, with no scattering calculated and the anharmonicity guessed from Poisson's ratio. In our test on 51 measured crystals, with r²SCAN's elastic constants, Slack's was typically off by a factor of 2.6, either way. The ground state's own program gives the stresses. Our own scripts fit the elastic constants to them, and apply the published formulas."}, "structure": {"cell": {"a": 3.413, "b": 4.436, "c": 5.9}, "sites": [["Lu", "2a", 0, 0, 0], ["Co", "2b", 0.5, 0, 0.3837], ["C", "4e", 0.5, 0.1552, 0.693]], "relaxed_in": "r²SCAN+rVV10", "starting_structure": "a calculated one from the Materials Project"}, "values": {"longitudinal_sound_speed_of_a_polycrystal_in_km/s": 5.97, "shear_sound_speed_of_a_polycrystal_in_km/s": 3.41, "Debye_mean_of_the_sound_speeds_in_km/s": 3.74, "highest_sound_speed_in_any_direction_in_km/s": 7.05, "lowest_sound_speed_in_any_direction_in_km/s": 3.13, "acoustic_impedance_of_a_polycrystal_in_MRayl": 57.3, "Debye_temperature_from_the_elastic_constants_in_K": 499, "least_lattice_thermal_conductivity_at_300_K_by_Cahill's_model_in_W/(m_K)": 1.2, "lattice_thermal_conductivity_at_300_K_by_Slack's_formula_in_W/(m_K)": null}, "notes_on_the_results": {"notes": ["Sound, from the elastic constants by the DFT code's r²SCAN+rVV10: in a polycrystal 5.97 km/s lengthwise and 3.41 in shear, from a bulk modulus of 194 GPa, a shear modulus of 111 GPa and a density of 9.59 g/cm³. Its acoustic impedance is 57.3 MRayl.", "The three waves' speeds in km/s are 5.02, 3.14 and 3.14 along a; 6.94, 4.01 and 3.14 along b; 6.28, 4.01 and 3.14 along c. Over all directions they range from 3.13 to 7.05.", "Debye temperature: 499 K, from a mean speed of 3.74 km/s, which is over the single crystal's directions and weights the slowest waves most.", "Cahill's model gives 1.20 W/(m K) at 300 K for the conductivity that its lattice would have as a glass, which is roughly the least that it could have.", "In r²SCAN+rVV10 it is a metal, whose electrons carry and scatter heat, so Slack's estimate is left out."]}, "run_times": {"this_calculation": ["r²SCAN+rVV10 relaxation in a fixed cell for the elastic constants, 6 runs (4 atoms, 8,800 k-points): from 2.6 min to 6.2 min (both of those: 6 steps) on 16 vCPUs, summing to 24 min."]}}